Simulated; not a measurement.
{"formula": "Na2Te", "space_group": "Fm-3m", "property": "relaxed structure and ground state", "method": {"name": "r²SCAN+D3", "program": "dft", "in_general": "The crystal is relaxed with density functional theory in a plane-wave PAW code, using r²SCAN+D3, with spin. That is r²SCAN, a meta-GGA functional, with the D3(BJ) correction for dispersion forces. DFT starts from a learned potential's guess (PET-MAD or PET-OMat) where that lies near the starting structure, and from the starting structure too where the guess goes far. A few collinear magnetic orders are tried wherever a moment survives, and the relaxation keeps the starting symmetry unless such an order lowers it. All this is at 0 K, for perfectly ordered crystals, without zero-point energy, spin–orbit coupling or a Hubbard U. D3 adds an attraction between pairs of atoms, whose strength goes by their elements and their numbers of neighbours. It is used with Becke–Johnson damping and without its three-body term. D4 has one, but its pair terms differ too, since they depend on charges and have other fitted numbers. In the binding between layers, chains or molecules, that difference outweighed the triples in about half of 38 crystals that we compared. For some elements the pairs' strength can change abruptly with the number of neighbours, which put steps of up to 75 meV per atom in the energies of their measured crystals as we scaled the cells. Such steps turned up with Cr, Mn, Fe, Co, Ni, Ge, Mo, Tc, Ru, Pd, In, Sn, W, Re, Tl and Pb, though seldom with some of them.", "caveats": ["Spin–orbit coupling, which is left out, may narrow this gap. In our tests on 257 tellurides, pooled over methods from PBE and r²SCAN to hybrids and G₀W₀, it took 0.2 eV off the gap in the median, and up to 0.6."]}, "structure": {"cell": {"a": 7.207}, "sites": [["Na", "8c", 0.25, 0.25, 0.25], ["Te", "4a", 0, 0, 0]], "relaxed_in": "r²SCAN+D3", "starting_structure": "a measured one from the Crystallography Open Database", "before_relaxation": {"space_group": "Fm-3m", "cell": {"a": 7.331}, "sites": [["Na", "8c", 0.25, 0.25, 0.25], ["Te", "4a", 0, 0, 0]]}}, "values": {"volume_Å3_per_atom": 31.2, "density_g_per_cm3": 3.08, "formation_energy_eV_per_atom": -1.133, "band_gap_eV": 2.75, "least_direct_gap_eV": 2.75, "magnetic_order": "none"}, "measured": ["Measured at an unlisted temperature: a = 7.331 Å (Klemm et al., Zeitschrift für anorganische und allgemeine Chemie 241, 281, 1939; COD 1538741). Cells that old were often given in kX units, and so may be 0.2% too short. The relaxed volume is 5.0% smaller."], "notes_on_the_results": {"notes": ["Relaxed Na₂Te: space group Fm-3m, 3 atoms in the primitive cell, 31.20 Å³ per atom, 3.08 g/cm³", "Neighbours: Na has 4 Te at 3.12 Å [NaTe₄ tetrahedron]. Te has 8 Na at 3.12 Å [TeNa₈ cube]. The shortest Na–Na distance is 3.60 Å.", "Formation energy: −1.133 eV per atom, from bcc Na (space group Im-3m) and trigonal Te (space group P3_121).", "Magnetism: no moments survive from a start with parallel spins.", "Band gap (r²SCAN+D3): 2.75 eV, direct, at Γ. Spin–orbit coupling, which is left out, may narrow this gap. In our tests on 257 tellurides, pooled over methods from PBE and r²SCAN to hybrids and G₀W₀, it took 0.2 eV off the gap in the median, and up to 0.6."]}, "run_times": {"this_calculation": ["The learned potential PET-MAD, first guess at the structure, which DFT may not use (3 atoms): 10 s on 4 vCPUs (AMD EPYC).", "r²SCAN+D3 single point, 2 runs (3 atoms): 2 s (432 k-points) and 4 s (5×5×5 k-mesh, spin-polarised) on 4 vCPUs (AMD EPYC).", "r²SCAN+D3 relaxation (3 atoms, 5×5×5 k-mesh, 4 steps): 3 s on 4 vCPUs (AMD EPYC).", "r²SCAN+D3 single point with band energies, 4 runs (3 atoms, 5×5×5 k-mesh): from 1 s (bands at 9 k-points) to 2 s (bands at 29 k-points) on 4 vCPUs (AMD EPYC), summing to 5 s.", "s-dftd3, D3 dispersion energies at several volumes (3 atoms): 1 s on 4 vCPUs (AMD EPYC).", "Together these used 1.7 vCPU-minutes."]}}